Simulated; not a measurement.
{"title": "Diffusion of W through HfN, by Hf vacancies", "series": ["Guests in HfN, on the Hf site", "W in conducting nitrides, on a metal's site"], "method": "Plane-wave PAW DFT in our DFT code, in a neutral periodic cell of the ideal crystal, of fixed size, at 0 K, with no zero-point energy or spin–orbit coupling. The learned potential PET-OMat-S 1.0 proposed starting structures, and gives none of the values. r²SCAN relaxed them with quicker settings: a 2×2×2 k-mesh, a smearing of 0.2 eV, coarser grids, larger cores for a host's late metals, and plane waves that fade out around 390 eV. r²SCAN's energies are single points at those structures, on a 6×6×6 mesh (interpolated from a coarser one) with that cutoff at 510 eV and a search for lower electronic and magnetic states, and are extrapolated from a smearing of 0.1 eV to none. PBEsol, RPBE and optB86b-vdW gave single points on the coarse mesh, with spin only where r²SCAN has moments and with those structures stretched to each one's own lattice, and take r²SCAN's correction for the mesh. ", "search": "The potential found 3 forms and tried 33 paths between them. r²SCAN then made 4 relaxations, screened the saddles that could matter by single points, and made 2 climbing-image elastic bands, from bent starts. No saddle's vibrations were calculated. The search allows one vacancy, within 5.8 Å of the guest, and at most one host atom on a wrong site, so it leaves out clusters of vacancies. This is diffusion through the perfect lattice, while in a real film grain boundaries are often much faster.", "definitions": "The migration barrier is the highest saddle of the lowest path found on which the guest can travel without end, over the defect's lowest form. The pair has to travel as a whole, so the vacancy must also get round the guest, or leave it and come back. A binding energy is positive where the two attract. The activation energies are the highest saddle over the lone guest on its site, with and without the cost of making the vacancy, and hold at low temperature while few guests are paired. But where a vacancy costs less than the binding energy, most guests on these sites are paired in equilibrium, so the one with equilibrium vacancies counts from the pair, and equals the migration barrier. Clusters aren't allowed for. A guest that prefers another sort of site has to pay that difference too. A removed host atom goes to a reservoir at either of two limits. Each is where the host meets that pure element (hexagonal close-packed Hf; N₂ gas) or, if that comes first, where the other element's vacancies cost nothing. Each method has its own limits, which are named as in r²SCAN. These are outer bounds, which ignore antisites, the host's other compounds and any that the guest would form. A relaxation volume is by how much the defect would swell a free crystal, and directions are on the conventional cell's three axes.", "known_errors": "Against measurements, the main method's activation energies with equilibrium vacancies, taken at a pure element's chemical potential or midway between the two and not at these records' narrower limits, were 51% off on average (2.25 eV, and at worst 101% too high, for Mo in MoSi₂) for 10 cases in TiC, ZrC, NbC, NiAl, MoSi₂, TiSi₂, CoSi₂ and TiN, and 9 were too high. That misses our mark for the values. The other functionals erred alike. The cell's size and the search's limits explain a part. The rest, which wasn't tested, is probably that real samples are off stoichiometry, and diffuse by clusters of defects or along boundaries. So diffusion in a real film may be many decades faster. The barrier wasn't checked apart from the other terms. In tests, a final mesh 1.6 times as dense moved 9 barriers by 0.01 eV on average (0.4% of their size, and 0.03 eV at most), and 21 vacancies' formation energies by 0.03 eV on average (1.4% of their size, and 0.13 eV at most). Cells of twice the size moved 14 barriers by 0.09 eV on average (3.0% of their size, and 0.39 eV at most), and 12 vacancies' formation energies by 0.07 eV on average (2.3% of their size, and 0.29 eV at most). VASP in our DFT code's place moved 7 barriers by 0.01 eV on average (0.3% of their size, and 0.02 eV at most), and 4 vacancies' formation energies by 0.01 eV on average (0.3% of their size, and 0.02 eV at most). The search can miss a lower path or form. Of 53 routes that a test searched again, twice as hard and with other potentials, 4 ended with a saddle or a resting form over 0.1 eV lower, and 2 with one that much higher, by up to 23% of the barrier. Binding energies are less sure in proportion. The denser mesh moved 7 of them by 0.03 eV on average (9% of their size, and 0.06 eV at most), and the larger cells moved 10 by 0.04 eV (10%, and 0.14 eV at most).", "host": {"name": "HfN", "structure": "rock salt", "space_group": "Fm-3m (225)", "r²SCAN lattice constants, Å": [4.526, 4.526, 4.526], "r²SCAN bulk modulus, GPa": 282, "supercell": "128 sites, at least 12.8 Å from their images", "formation energy, eV per atom": {"r²SCAN": -1.88, "PBEsol": -1.88, "RPBE": -1.46, "optB86b-vdW": -1.88}, "r²SCAN mean Bader charges, e": {"Hf": 2.02, "N": -2.02}, "r²SCAN chemical potentials, in eV from the pure elements'": {"Hf-rich (where N vacancies cost nothing)": {"Hf": -0.43, "N": -3.33}, "N-rich (where Hf vacancies cost nothing)": {"Hf": -1.31, "N": -2.44}}}, "values": {"migration barrier, eV": {"r²SCAN": 4.24, "PBEsol": 4.49, "RPBE": 3.98, "optB86b-vdW": 4.32}, "vacancy's formation energy, eV": {"against pure Hf": {"r²SCAN": 1.31, "PBEsol": 2.24, "RPBE": 1.14, "optB86b-vdW": 1.97}, "Hf-rich (where N vacancies cost nothing)": {"r²SCAN": 0.89, "PBEsol": 1.9, "RPBE": 0.77, "optB86b-vdW": 1.66}, "N-rich (where Hf vacancies cost nothing)": {"r²SCAN": 0.0, "PBEsol": 0.0, "RPBE": 0.0, "optB86b-vdW": 0.0}}, "activation energy with equilibrium vacancies, eV": {"Hf-rich (where N vacancies cost nothing)": {"r²SCAN": 4.96, "PBEsol": 6.19, "RPBE": 4.56, "optB86b-vdW": 5.8}, "N-rich (where Hf vacancies cost nothing)": {"r²SCAN": 4.24, "PBEsol": 4.49, "RPBE": 3.98, "optB86b-vdW": 4.32}}, "binding energy of the lowest pair, eV": {"r²SCAN": 0.17, "PBEsol": 0.19, "RPBE": 0.18, "optB86b-vdW": 0.18}, "activation energy at a fixed concentration of vacancies, eV": {"r²SCAN": 4.07, "PBEsol": 4.3, "RPBE": 3.8, "optB86b-vdW": 4.14}, "r²SCAN binding energy of a pair 5.54 Å apart, partly with the quicker settings, eV": -0.1, "the path's highest hop that moves the guest": {"in which": "the guest moves 3.17 Å", "its top over the lowest pair, eV": {"r²SCAN": 4.24, "PBEsol": 4.49, "RPBE": 3.98, "optB86b-vdW": 4.32}}, "directions": "That barrier is for travel in all three dimensions.", "agreement": "r²SCAN, PBEsol, RPBE and optB86b-vdW put the migration barrier from 3.98 to 4.49 eV, a spread of 12% of r²SCAN's value."}, "rates": {"about": "Each is log₁₀ of a rate in s⁻¹, as ν exp(−E/kT) with that functional's energy. ν is 3.2 THz, the frequency in a sine-shaped well of the limiting hop's r²SCAN height, length and mass. That leaves out the entropy and the number of equivalent hops, which can add two or more decades, and an error of 0.1 eV is 0.75 decades at 400 °C.", "one pair's passages over the highest saddle": {"100 °C": {"r²SCAN": -44.8, "PBEsol": -48.1, "RPBE": -41.2, "optB86b-vdW": -45.8}, "400 °C": {"r²SCAN": -19.2, "PBEsol": -21.1, "RPBE": -17.3, "optB86b-vdW": -19.8}, "800 °C": {"r²SCAN": -7.4, "PBEsol": -8.6, "RPBE": -6.2, "optB86b-vdW": -7.8}}}, "the lowest form, in r²SCAN": {"form": "The guest is on a site of Hf, 0.14 Å from its centre. Empty site: Hf (4.7 Å from the guest).", "guest's nearest atoms' distances, Å": {"N": [2.25, 2.28, 2.28, 2.28, 2.3, 2.3]}, "guest's Bader charge, e": 1.22, "guest's Bader volume, Å³": 13.8, "guest's moment, μB": 0.0, "relaxation volume, Å³": -5.7, "atoms around the guest (x y z from it, Å)": "N -2.25 0.02 0.02; N 2.28 0.01 0.02; N 0.17 0.02 -2.27; N 0.17 -2.27 0.02; N 0.16 2.29 0.02; N 0.16 0.02 2.29; Hf -2.08 0.02 -2.20; Hf -2.08 -2.20 0.02; Hf -2.09 2.24 0.02; Hf -2.09 0.01 2.25; Hf 0.14 -2.21 -2.21; Hf 0.13 2.25 -2.21; Hf 0.13 -2.21 2.25; Hf 0.14 2.25 2.25; Hf 2.44 0.02 -2.17; Hf 2.44 -2.18 0.02; Hf 2.44 2.21 0.02; Hf 2.44 0.02 2.21"}, "the highest saddle, in r²SCAN": {"on a hop in which": "the guest moves 3.17 Å", "guest's nearest atoms' distances, Å": {"N": [1.95, 1.95, 2.29, 2.29]}, "guest's Bader charge, e": 1.32, "guest's Bader volume, Å³": 15.6, "guest's moment, μB": 0.27, "relaxation volume, Å³": 2.9, "atoms around the guest (x y z from it, Å)": "N -1.35 -1.35 0.37; N 1.35 1.35 0.37; N -1.06 1.07 -1.73; N 1.07 -1.06 -1.73; Hf 1.22 1.22 -1.98; Hf -1.21 -1.21 -1.99; Hf -1.08 -1.08 2.57; Hf 1.08 1.08 2.57; N -1.16 1.16 2.71; N 1.17 -1.16 2.71"}, "path": {"about": "Energies here are r²SCAN's with the quicker settings, over form A, which is the lowest with the final ones. These hops can be repeated without end, and each round advances the guest by 1.6 Å along [1 -1 0] on average.", "forms": {"A": {"energy, eV": 0.0, "form": "The guest is on a site of Hf, 0.14 Å from its centre. Empty site: Hf (4.7 Å from the guest)."}, "B": {"energy, eV": 0.23, "form": "The guest is on a site of Hf, 0.02 Å from its centre. Empty site: Hf (3.2 Å from the guest)."}}, "hops": [{"from": "B", "to": "B", "in which": "the guest moves 3.17 Å", "top, eV": 4.26}, {"from": "B", "to": "B", "in which": "an atom of Hf moves 2.97 Å", "top, eV": 4.02}]}, "run_times": ["r²SCAN relaxation of the perfect supercell, in our DFT code (128 atoms): 129 s on 16 vCPUs (AMD EPYC).", "r²SCAN single points at the full cutoff, on the fine mesh with a search for lower electronic states, and on the coarse mesh, in our DFT code (128 atoms): 49 s on one H100.", "single points in PBEsol, RPBE, optB86b-vdW, in our DFT code, 3 runs (127 to 128 atoms): 206 to 329 s each on 8 vCPUs (AMD EPYC).", "relaxations of a reference crystal or molecule in each functional, in our DFT code, 8 runs (1 to 2 atoms): 8 to 22 s each on 8 vCPUs (AMD EPYC).", "a search for forms and paths with the learned potential PET-OMat-S 1.0, which only proposes structures (127 atoms): 580 s on 8 vCPUs (AMD EPYC).", "a stretch of the search for the lowest path, which is many r²SCAN relaxations and elastic bands, in our DFT code, 2 runs (127 atoms): 3 to 3,474 s each on 16 vCPUs (AMD EPYC).", "r²SCAN single points at the full cutoff, on the fine mesh with a search for lower electronic states, and on the coarse mesh, in our DFT code, 5 runs (127 to 128 atoms): 830 to 6,312 s each on 32 vCPUs (Intel Xeon).", "single points in PBEsol, RPBE, optB86b-vdW, in our DFT code (127 atoms): 1,771 s on 16 vCPUs (AMD EPYC).", "single points in HSE06, in our DFT code (127 atoms): 245 s on one H100.", "a search for single sites' forms with the learned potential PET-OMat-S 1.0, which only proposes structures, 2 runs (127 to 128 atoms): 110 to 274 s each on 4 vCPUs (AMD EPYC, Intel Xeon).", "r²SCAN relaxations of one site, in our DFT code, 2 runs (127 to 128 atoms): 121 to 389 s each on 8 vCPUs (AMD EPYC)."]}